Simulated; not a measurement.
{"formula": "KCoFe2Cl8", "space_group": "P1", "property": "band gap", "method": {"name": "HSE06, without phonons or spin–orbit coupling", "program": "dft", "known_error": "In our tests on 44 magnetic insulators of 3d metals, HSE06 missed the measured gap, mostly an edge of absorption, by 0.7 eV on average, and was usually too wide."}, "notes": ["The least direct gap is taken within one spin.", "Coordinates of k are in the reciprocal axes of the conventional cell.", "The remaining notes are on the crystal's structure and ground state.", "r²SCAN+U+rVV10 can choose the wrong magnetic order, or give one to a crystal that really has none.", "With a U, an order of the d orbitals can distort a crystal far more than it really does."], "structure": {"cell": {"a": 6.043, "b": 6.105, "c": 8.87, "alpha": 83.94, "beta": 84.5, "gamma": 70.5}, "sites": [["K", "1a", 0, 0, 0], ["Co", "1a", 0.0308, 0.9688, 0.4818], ["Fe", "1a", 0.3949, 0.3357, 0.2721], ["Fe", "1a", 0.6352, 0.57, 0.7019], ["Cl", "1a", 0.2426, 0.699, 0.7006], ["Cl", "1a", 0.2646, 0.2028, 0.5062], ["Cl", "1a", 0.278, 0.7459, 0.2854], ["Cl", "1a", 0.3737, 0.2475, 0.0345], ["Cl", "1a", 0.7358, 0.6359, 0.9178], ["Cl", "1a", 0.7531, 0.1827, 0.6923], ["Cl", "1a", 0.7794, 0.7228, 0.4936], ["Cl", "1a", 0.8077, 0.245, 0.2928]], "relaxed_in": "r²SCAN+U+rVV10 (U = 2.3 eV on Co and 2.5 eV on Fe)", "starting_structure": "a calculated one from the Alexandria database"}, "values": {"band_gap_eV": 1.31, "gap_type": "indirect, but nearly direct", "valence_top_at": "zone-boundary point k = (0, 0.5, 0.5)", "conduction_bottom_at": "zone-boundary point k = (0.5, 0.5, 0)", "least_direct_gap_eV": 1.33, "least_direct_gap_at": "zone-boundary point k = (0, 0.5, 0.5)", "sizes_of_the_largest_moments_within_atomic_spheres_μB": {"Fe": 3.92, "Co": 2.64, "Cl": 0.17}}, "ground_state": {"method": "r²SCAN+U+rVV10", "program": "dft", "energy_above_hull_meV_per_atom": 75, "band_gap_eV": 0.78, "magnetic_order": "ferrimagnetic"}, "notes_on_the_results": {"notes": ["Both edges belong to the minority spin.", "The remaining notes are on the crystal's structure and ground state.", "The crystal's relaxation began in space group C2/m with 12 atoms in the primitive cell, and didn't keep that symmetry."]}, "run_times": {"this_property": ["HSE06 single point with band energies (12 atoms, 24 k-points, bands at 6 k-points, spin-polarised): 56 s on 16 vCPUs (Intel Xeon)."]}}